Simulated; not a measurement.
{"formula": "SrCu2Al", "space_group": "R3m", "property": "optical response and colour of a metal", "method": {"name": "r²SCAN", "program": "dft", "known_error": "In our tests on 21 metals, its reflectance near 633 nm missed the measured one by 4 percentage points in the median, but by 19 to 28 in copper, TiN and AuAl₂, and in an earlier test by 38 in VN."}, "notes": ["The spectrum is that of independent particles, without local fields or spin–orbit coupling. The free electrons' damping isn't calculated, but taken as 0.1 eV. The transitions between bands are smeared by 0.1 eV, and their lifetimes, which would smooth peaks and dips, are left out.", "A reflectance is a flat surface's at normal incidence, and the colour is that of its mirror reflection in daylight. They and ε are means over polarisations. The film is free-standing and has that mean ε, and the sunlight is AM1.5G. The sphere is far smaller than the wavelength, and a value for a range is a mean over photon energy.", "r²SCAN puts the filled d bands of Cu too high, so any transitions from them begin too low, in a true metal by some tenths of an eV.", "The lowest plasmon is taken as the first energy at which ε₁ rises through zero with an ε₂ under 2, or under 5 if that zero is sharp. The strongest peak of energy loss can lie far higher."], "values": {"unscreened_plasma_energy_of_free_electrons_eV": 5.25, "least_unscreened_plasma_energy_over_polarisations_eV": 2.5, "polarisation_of_plasmon_and_onset": "across c", "lowest_plasmon_eV": 3.27, "interband_onset_eV": null, "width_of_clear_window_above_plasmon_eV": 0.0, "reflectance_percent": {"450 nm": 48, "550 nm": 61, "633 nm": 61, "650 nm": 63}, "permittivity_at_633_nm": {"ε1": -6.3, "ε2": 7.6}, "interband_ε2": {"0.5 eV": 54, "0.75 eV": 42, "1 eV": 18, "1.25 eV": 11, "1.5 eV": 9.8, "2 eV": 7.4, "3 eV": 3.3, "5 eV": 4.0}, "plasmonic_quality_−ε1/ε2_at_633_nm": 0.83, "colour_CIELAB": {"L*": 82, "a*": -5, "b*": 10, "C*": 12}, "sunlight_absorbed_by_an_opaque_piece_percent": 34, "daylight_through_a_10_nm_film_percent": 50, "width_of_hyperbolic_range_eV": 0.0, "absorption_of_a_small_sphere_in_water_um2_per_um3": {"400 to 700 nm": 41, "700 to 1350 nm": 4.9}, "mean_interband_ε2_from_800_to_2500_nm": 27}, "structure": {"cell": {"a": 4.235, "c": 16.673}, "sites": [["Sr", "3a", 0, 0, 0], ["Cu", "3a", 0, 0, 0.1882], ["Cu", "3a", 0, 0, 0.5071], ["Al", "3a", 0, 0, 0.8117]], "relaxed_in": "r²SCAN", "starting_structure": "a calculated one from the Alexandria database"}, "ground_state": {"method": "r²SCAN", "program": "dft", "energy_above_hull_meV_per_atom": 79, "magnetic_order": "none"}, "notes_on_the_results": {"notes": ["The free electrons' plasma energy is 5.25 eV (6.2 across c and 2.5 along c). The plasmon is given for light polarised across c, where the crystal conducts best. With the transitions between bands, the lowest plasmon lies at 3.27 eV, where that polarisation's ε₁ rises through zero and ε₂, with the free electrons' part, is 2.9. With such a loss a zero counts only if its width is under a fifth of its energy, and this one's width is 0.55 eV. By axis, the lowest plasmons are: 3.27 eV across c and none under 8 eV (a zero at 0.47 eV is too damped) along c.", "Up to 8 eV, the mean ε₂ of the transitions between bands has local peaks of 62 at 0.6 eV, 9.4 at 4.0 eV and 5.4 at 5.5 eV. For light polarised across c, the ε₂ of the transitions between bands is already over 1 at 0.3 eV, the lowest energy that is looked at, so no onset is given. It is over 1 at the plasmon, so no clear window, in which it would stay under 1, opens there.", "At 633 nm, by axis, ε is −9.4 + 7.1i across c and −0.11 + 8.7i along c. Depending on the polarisation, it reflects 71% across c and 40% along c, a contrast of 31 points.", "Between 0.5 and 5 eV, a small sphere of it in water absorbs with its most prominent peak at 2.87 eV, where its cross-section for each volume is 72 μm² per μm³ and ε is −3.1 + 3.2i for the polarisation that absorbs most. By 5 eV that cross-section has risen further, to 115. The sphere's plasmon needs ε₁ near −3.5 and a small ε₂.", "From 1.98 eV to 2.56 eV, ε₁ is negative for one polarisation and positive for another, and that is the widest of several such stretches. But to count as hyperbolic it has to be larger in size than ε₂ in both, and no such range is 0.05 eV wide. Within that stretch it comes nearest at 2.32 eV, where ε is −8.4 + 4.8i across c and 1.4 + 7.7i along c.", "The remaining notes are on the crystal's structure and ground state.", "The crystal's relaxation began in space group Cm with 4 atoms in the primitive cell, and ended within 0.03 Å of the higher symmetry of space group R3m.", "The crystal lies 79 meV per atom above another structure of this formula, one built by analogy with a form of SrCu₂Ga, in space group R-3m."]}, "run_times": {"this_property": ["r²SCAN single point with independent-particle optics (4 atoms, 700 k-points, 57 bands, k·p interpolation between the k-points): 2.0 min on 4 vCPUs (Intel Xeon)."]}}